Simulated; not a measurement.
{"formula": "La3Ti3O8Se2", "space_group": "P2_1/m", "property": "effective masses", "method": {"name": "r²SCAN+U without spin–orbit coupling or phonons, as the bare bands' conductivity masses, averaged over each edge's carriers at 300 K", "program": "The DFT code and BoltzTraP2 26.3.1"}, "notes": ["A carrier's mass is the harmonic mean over directions.", "The distance to the next band is the least at one k-point, among the states within 0.1 eV of the edge.", "The masses are averaged over magnetic domains.", "The moments are held in their order, which a real crystal may have lost at 300 K. Another order, even of nearly the same energy, can halve or double a heavy mass.", "Values are capped at 50 mₑ. A heavier mass is only rough, and the interpolation's noise can make it far too light.", "These masses can depend strongly on the U, and with the same U two codes differed by a quarter in one of our tests. Real carriers in such a crystal may hop as small polarons, which are left out.", "The remaining notes are on the crystal's structure and ground state.", "r²SCAN+U can choose the wrong magnetic order, or give one to a crystal that really has none.", "A U can give moments to a compound with one d electron that really has none, as it does the metal SrVO₃, and VO₂, whose ions really pair."], "caution": "Some of these results are doubtful; see the notes after them.", "structure": {"cell": {"a": 9.955, "b": 3.976, "c": 13.831, "beta": 110.99}, "sites": [["La", "2e", 0.1142, 0.25, 0.1648], ["La", "2e", 0.1819, 0.25, 0.591], ["La", "2e", 0.3293, 0.25, 0.917], ["Ti", "2e", 0.4526, 0.25, 0.4056], ["Ti", "2e", 0.5488, 0.25, 0.2305], ["Ti", "2e", 0.7818, 0.25, 0.5992], ["O", "2e", 0.2524, 0.25, 0.422], ["O", "2e", 0.3795, 0.25, 0.2512], ["O", "2e", 0.4063, 0.25, 0.7652], ["O", "2e", 0.5276, 0.25, 0.087], ["O", "2e", 0.5705, 0.25, 0.5646], ["O", "2e", 0.64, 0.25, 0.383], ["O", "2e", 0.8565, 0.25, 0.7374], ["O", "2e", 0.9108, 0.25, 0.5311], ["Se", "2e", 0.8211, 0.25, 0.9806], ["Se", "2e", 0.8633, 0.25, 0.2528]], "relaxed_in": "r²SCAN+U (U = 1.4 eV on Ti)", "starting_structure": "a guess, made by putting other elements into another crystal's structure, and relaxing or resizing it with learned potentials"}, "values": {"electron_mass_mₑ": 3.0, "electron_masses_by_direction_mₑ": {"along b": 1.5, "at 20° from the normal to the ab plane": 4.8, "at 20° from a": 7.2}, "electron_density_of_states_mass_mₑ": 2.8, "effective_density_of_conduction_states_at_300_K_per_cm3": 1.2e+20, "distance_to_the_next_conduction_band_of_its_spin_eV": 0.01, "hole_mass_mₑ": 31, "hole_masses_by_direction_mₑ": {"along b": 12, "along a": "over 50", "normal to the ab plane": "over 50"}, "hole_density_of_states_mass_mₑ": 9.4, "effective_density_of_valence_states_at_300_K_per_cm3": 7.2e+20, "distance_to_the_next_valence_band_of_its_spin_eV": 0.21}, "ground_state": {"method": "r²SCAN+U", "program": "dft", "energy_above_hull_meV_per_atom": 0, "magnetic_order": "antiferromagnetic"}, "notes_on_the_results": {"notes": ["Holes: 11.7 mₑ along b, 100 along a and 2000 normal to the ab plane, with a harmonic mean of 31.3. Their density-of-states mass, with all bands and valleys, is 9.36 mₑ. At the edge's own wavevector, the next band of its spin lies 0.36 eV lower. Among the states within 0.1 eV of the edge, that vertical distance falls to about 0.21 eV.", "The gap of these bands, 1.02 eV, is well under HSE06's, 1.75, but HSE06 can overstate the gaps of such compounds, so either may be the nearer.", "The magnetic cell is twice as large as the crystal's primitive cell. That folds the bands, so the next band can be the same one, brought from another wavevector."], "on_the_method": {"known_error": "We have no test on magnets or on bands as narrow as its electrons' and holes', whose masses depend strongly on the functional and the U, and whose real carriers often hop as small polarons."}}, "run_times": {"this_property": ["r²SCAN+U single point with band energies, 7 runs (64 atoms, 48 k-points, spin-polarised): from 1.9 min (bands at 37 k-points) to 12 min (bands at 160 k-points) on 16 vCPUs, summing to 53 min.", "BoltzTraP2, band interpolation and Boltzmann transport (64 atoms, 26 bands, 285 irreducible k-points): 6 s on 4 vCPUs (AMD EPYC).", "Together these used 14 vCPU-hours."]}}